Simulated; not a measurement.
{"fragment": "CH2C(C)N", "formula": "C3H2N", "face": "hexagonal MoSi₂(10-11)", "about": "Part of a network of reactions for the thermal atomic layer deposition of MoSi2 on itself. The slab was cut from the crystal at rev-vdW-DF2's lattice (a = 4.612, c = 6.600 Å), and is 6.8 Å thick, with its lowest 45% of atoms held and Si outermost. In rev-vdW-DF2 it had the lowest surface energy, by only 0.7%, of 24 endings of 6 low-index faces that aren't polar, each in its smallest cell, at chemical potentials midway between those of the film's equilibria with its two neighbouring solids. In rev-vdW-DF2's tests of this slab with Cl, CO and an adatom, a finer k-mesh than the energies' moved an energy of adsorption by up to 0.02 eV (1.5%), a wider cell (where the site was the same) by 0.02 eV (1.3%), and more held layers by 0.03 eV (2.0%), where the percentages are of those energies' mean size. The solid MoSi2 of a cycle's reactions is the usual form, against which this one's static energy is +0.028 eV an atom in rev-vdW-DF2. The film is taken to be this form of the crystal, though it may grow in another, or be amorphous.", "method": "Plane-wave PAW DFT. rev-vdW-DF2 made the structures and vibrations, from starts that learned potentials proposed, and r²SCAN+rVV10, optB88-vdW and RPBE are single points on those structures. optB88-vdW is close kin to rev-vdW-DF2, so their agreement shows little, and RPBE has no dispersion, so it binds large fragments too weakly. A star marks what is adsorbed. Each fragment is alone in its cell on a clean face, where a film that grows is crowded and rough. Energies are electronic, with no zero-point energy unless they say so. The slab is Mo18Si42, with its lowest 27 atoms held, in a cell of 1.07 nm² by 22.5 Å, with a dipole correction. Its k-mesh is 2×2 shifted for structures and 3×3 for energies, which are extrapolated from a Gaussian smearing of 0.2 eV. Each energy had a search for lower electronic states. rev-vdW-DF2's also tested for a magnet, and the other methods have spin only where it found one. Free molecules and solids were relaxed in rev-vdW-DF2 too, in cells and meshes of their own, and each method has one cutoff for them and the slab. Atoms count as bonded within 1.22 times the sum of their covalent radii plus 0.1 Å, and hollows of different stacking aren't told apart. Wavenumbers are with the slab held still, so by the reduced mass the stretch of a bond to one of its atoms is too low, by up to about half where that atom is much the lighter.", "search": "The learned potential PET-MAD relaxed 112 starts, which were made by docking it at random sites. It then tried 64 changes to the lowest. Another learned potential relaxed 144 more starts. DFT relaxed 2 of the proposed structures.", "known_errors": ["Against 9 binding energies of H, O and small molecules on Ru, Rh and Ir, derived from measurements, the mean absolute error was 0.33 eV (29% of the mean size) in rev-vdW-DF2, 0.49 (43%) in r²SCAN+rVV10, 0.33 (29%) in optB88-vdW and 0.29 (25%) in RPBE. In rev-vdW-DF2, all of them were too strong. RPBE's error is mostly that of NH₃ and two alkanes, which it binds too weakly or not at all. In rev-vdW-DF2, 7 differences between them of over 0.2 eV (0.61 on average) were 25% off, and 100% had the right sign. So rev-vdW-DF2 missed our pass mark (0.2 eV and 25%, with differences under 50% off and 85% right in sign). Trends between faces are barely tested. No measured case had a halogen, a precursor or a large ligand, or was on Mo or a compound.", "A random 75 early fragments were searched again, about three times as hard and from another seed. In rev-vdW-DF2 that found a state over 0.1 eV lower (3% of a mean formation energy) in 6 of them, by at most 0.8 eV. The larger ones among them had had about 50 to 65 starts on PET-MAD, where later ones have 112."], "first_starts_that_became_something_else_on_PET-MAD": {"cyclo[C(CH2)CN]*": 12, "cyclo[C(C)CH2N]*": 4, "CH2CN* + C*": 3, "cyclo[C(N)CCH2]*": 2, "others": 3}, "formation_energy_eV": {"reaction": "3 CH4(g) + NH3(g) → CH2C(C)N* + 6.5 H2(g)", "rev-vdW-DF2": 3.55, "r²SCAN+rVV10": 4.05, "optB88-vdW": 3.48, "RPBE": 5.09, "range": "1.61 eV, 40% of their mean size (0.57 eV without RPBE)", "signs": "agree"}, "in_rev-vdW-DF2": {"bonded": "C to 1 Mo and 2 Si; C to 1 Si; N to 1 Mo and 1 Si", "bonds_to_the_slab_Å": {"C1–Si(s)": [1.88, 1.9], "C1–Mo(s)": [2.3], "C3–Si(s)": [1.95], "N6–Si(s)": [1.81], "N6–Mo(s)": [2.17]}, "own_bonds_Å": {"C1–C2": 1.46, "C2–C3": 1.5, "C3–H4": 1.1, "C3–H5": 1.1, "C2–N6": 1.36}, "bader_charge_e": -3.09, "bader_charges_e": {"C1": -1.53, "C2": 0.45, "C3": -0.59, "H4": 0.03, "H5": 0.04, "N6": -1.5}, "work_function_eV": {"clean": 5.07, "with_it": 4.71}, "d_band_centre_of_the_bonded_atoms_when_clean_eV": -0.19, "largest_move_of_a_slab_atom_Å": 0.68, "poses_and_their_eV_above_it_on_the_structures_mesh": [["C to 1 Mo and 2 Si; C to 1 Si; N to 1 Mo and 1 Si", 0.0], ["C to 2 Mo and 1 Si; C to 1 Mo; C to 1 Si; N to 1 Mo and 2 Si", 0.46]], "structure_Å": "C1 0.00 0.00 0.37; C2 -1.41 -0.10 0.74; C3 -1.96 -1.39 1.27; H4 -1.18 -2.03 1.71; H5 -2.79 -1.24 1.97; N6 -2.30 0.90 0.47; Mo(s) -0.40 -0.72 -1.77; Si(s) 0.58 1.54 -0.53; Si(s) 1.27 -1.41 0.27; Si(s) -2.62 -2.07 -0.43; Mo(s) -1.79 2.15 -1.24; Si(s) -4.05 0.60 0.09"}, "run_times": ["a search for a fragment's poses with the learned potential PET-MAD (66 atoms): 477 s on 16 vCPUs (Intel Xeon).", "relaxations with a learned potential, and not DFT (66 atoms): 25 s on one shared H100.", "rev-vdW-DF2 relaxation of a slab, 3 runs (60 to 66 atoms): 35 to 139 s each on 16 vCPUs (AMD EPYC, Intel Xeon).", "rev-vdW-DF2 single point on a slab, with a search for lower electronic states, 3 runs (60 to 66 atoms): 17 to 496 s each on 16 vCPUs (AMD EPYC, Intel Xeon).", "r²SCAN+rVV10 single point on a slab, with a search for lower electronic states, 2 runs (60 to 66 atoms): 61 to 210 s each on 16 vCPUs (AMD EPYC, Intel Xeon).", "optB88-vdW single point on a slab, with a search for lower electronic states, 2 runs (60 to 66 atoms): 41 to 101 s each on 16 vCPUs (AMD EPYC, Intel Xeon).", "RPBE single point on a slab, with a search for lower electronic states, 2 runs (60 to 66 atoms): 23 to 34 s each on 16 vCPUs (AMD EPYC, Intel Xeon).", "rev-vdW-DF2 force constants of an adsorbate by finite differences in the DFT code (66 atoms): 568 s on 16 vCPUs (Intel Xeon)."]}